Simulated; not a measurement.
{"formula": "Rh3VS4", "space_group": "P-43m", "property": "optical response and colour of a metal", "method": {"name": "r²SCAN", "program": "dft", "known_error": "In our tests on 21 metals, its reflectance near 633 nm missed the measured one by 4 percentage points in the median, but by 19 to 28 in copper, TiN and AuAl₂, and in an earlier test by 38 in VN."}, "notes": ["The spectrum is that of independent particles, without local fields or spin–orbit coupling. The free electrons' damping isn't calculated, but taken as 0.1 eV. The transitions between bands are smeared by 0.1 eV, and their lifetimes, which would smooth peaks and dips, are left out.", "A reflectance is a flat surface's at normal incidence, and the colour is that of its mirror reflection in daylight. They and ε are means over polarisations. The film is free-standing and has that mean ε, and the sunlight is AM1.5G. The sphere is far smaller than the wavelength, and a value for a range is a mean over photon energy. The dip is the lowest clear local minimum from 390 to 750 nm, and its place is only rough.", "The lowest plasmon is taken as the first energy at which ε₁ rises through zero with an ε₂ under 2, or under 5 if that zero is sharp. The strongest peak of energy loss can lie far higher."], "structure": {"cell": {"a": 5.461}, "sites": [["Rh", "3c", 0, 0.5, 0.5], ["V", "1b", 0.5, 0.5, 0.5], ["S", "4e", 0.2661, 0.2661, 0.2661]], "relaxed_in": "r²SCAN", "starting_structure": "a calculated one from the Alexandria database"}, "values": {"unscreened_plasma_energy_of_free_electrons_eV": 1.92, "lowest_plasmon_eV": 4.1, "interband_onset_eV": null, "width_of_clear_window_above_plasmon_eV": 0.0, "reflectance_percent": {"450 nm": 46, "550 nm": 36, "633 nm": 47, "650 nm": 52}, "permittivity_at_633_nm": {"ε1": -2.5, "ε2": 9.0}, "dip_in_reflectance": {"wavelength_nm": 580, "reflectance_percent": 32}, "interband_ε2": {"0.5 eV": 19, "0.75 eV": 31, "1 eV": 21, "1.25 eV": 25, "1.5 eV": 20, "2 eV": 7.9, "3 eV": 14, "5 eV": 3.5}, "plasmonic_quality_−ε1/ε2_at_633_nm": 0.27, "colour_CIELAB": {"L*": 68, "a*": 4, "b*": -10, "C*": 11}, "sunlight_absorbed_by_an_opaque_piece_percent": 51, "daylight_through_a_10_nm_film_percent": 40, "absorption_of_a_small_sphere_in_water_um2_per_um3": {"400 to 700 nm": 18, "700 to 1350 nm": 6.0}, "mean_interband_ε2_from_800_to_2500_nm": 24}, "ground_state": {"method": "r²SCAN", "program": "dft", "energy_above_hull_meV_per_atom": 148, "magnetic_order": "none"}, "notes_on_the_results": {"notes": ["The mean ε₁ first rises through zero at 0.45 eV, but with an ε₂ of 20 that is too damped to count as a plasmon. The lowest zero that is sharp, or has little loss, is the plasmon at 4.10 eV.", "Up to 8 eV, the mean ε₂ of the transitions between bands has local peaks of 32 at 0.7 eV, 16 at 2.6 eV, 5.1 at 4.4 eV and 4.7 at 6.6 eV. It is already over 1 at 0.3 eV, the lowest energy that is looked at, so no onset is given. It is over 1 at the plasmon, so no clear window, in which it would stay under 1, opens there.", "Between 0.5 and 5 eV, a small sphere of it in water absorbs with its most prominent peak at 4.00 eV, where its cross-section for each volume is 101 μm² per μm³ and ε is −1.9 + 3.5i. The sphere's plasmon needs ε₁ near −3.5 and a small ε₂."]}, "run_times": {"this_property": ["r²SCAN single point with independent-particle optics (8 atoms, 500 k-points, 67 empty bands): 4.9 min on 4 vCPUs (AMD EPYC)."]}}